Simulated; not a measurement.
{"material": "amorphous Hf₂Si₂O₅N₂", "defect": "C in place of N", "method": "These results are calculated by density functional theory, in the hybrid HSE06 unless a key names another functional. The film is modelled by 6 periodic cells, with no surface, which were chosen from 12 for a low energy, a wide gap and few dangling bonds. First the learned potential PET-MAD-S 1.6 quenched them from the melt at about 70 K/ps, with springs to keep hot anions from pairing. r²SCAN then aged each by keeping whichever of over 100 local disturbances lowered it, and r²SCAN+rVV10 relaxed it to zero stress. Plain r²SCAN then relaxed its atoms once more. Each site is a random N atom of a cell. The film only relaxes about the defect, and isn't melted or annealed with it, so an impurity that was there during growth may be bonded otherwise. Our plane-wave PAW DFT code relaxed each charge at fixed volume and spin, first in r²SCAN (500 eV) from distorted starts and from the neighbouring charges' structures, and then in HSE06 (450 eV) from the best of those, at Γ. Spin–orbit coupling and zero-point motion are left out. Charged cells have Kumagai and Oba's correction, and vertical levels that of Gake et al., both in our own code, with the film's dielectric constants from perturbation theory in r²SCAN, at Γ in one to three of its cells.", "known_error": "In our tests, mostly on vacancies, H and main-group guests in oxides and nitrides, a site's thermodynamic level in HSE06 moved by 0.05 eV in VASP at the same structures (root mean square), by 0.2 in a cell four times as large, and by 0.2 with 60% more starts, which moved a mean of six sites by 0.1. Most hardly moved, and a few by 1 eV or more. Those starts moved HSE06's vertical levels by 0.4 eV, and formation energies in both HSE06 and r²SCAN by 0.2, apart from two sites in Si₃N₄. Where we compared them, HSE06's gaps of such cells lay from about 1.5 eV under measured ones (SiO₂ and AlN) to about 1 over (Nb₂O₅), so whether a level near an edge is in a real film's gap isn't settled.", "check_against_measurements": "We found no measured level of an identified defect in an amorphous nitride. In HSE06, eleven vertical levels in amorphous oxides were 0.9 eV from measured absorption, photoemission and detrapping energies (root mean square), which misses our bar of 0.6, though an absorption also has the attraction that these leave out. The error in a change was 1.2 eV, against 2.1 for predicting none. HSE06's thermodynamic levels in two silicate glasses failed against redox potentials in melts: under 80% of pairs were in order, and changes were worse than predicting none. A melt compensates each charge and these cells don't, and the errors follow the defect's charge, by about 1 eV for each unit.", "definitions": "A level is the Fermi level at which two relaxed charges are equal in energy, whatever barrier lies between them. A vertical level keeps the atoms of its first charge, and has no attraction between electron and hole. Each method's edges are its own highest filled and lowest empty levels of the same cell with nothing added. They can be tail states, and they and the film's own traps can lie on the miscoordinated atoms that a fast quench leaves. U is the level at which a charge gains an electron less that at which it loses one. It is given only at sites where every carrier is on or beside the defect, so its mean needn't be the difference of the mean levels. A carrier counts as spread if under about half of it lies in a sphere of 15 atoms' volume. So small a cell can't hold a shallow, hydrogen-like state. A state with no unpaired electron is spin-restricted. Each method has its own state of each charge, which is the lowest that it found, except that one with a spread carrier has to be 0.7 eV lower to count, and one with a carrier trapped elsewhere 0.5 eV. Charges that weren't tried can be lower, as the film itself can trap further carriers. A bond is any contact within 0.45 Å of the covalent radii's sum that no third atom bridges at over 80°. Formation energies have the Fermi level at the method's own valence edge, and exchange atoms with graphite and N₂ molecules. They leave out what the glass itself gained, where undoing the defect shows a gain.", "charges_tried": ["+2", "+1", "0", "−1"], "sites": 6, "levels": [{"charges": "+2/+1", "above_valence_edge_in_hse06_ev": {"mean": 1.41, "standard_deviation": 0.37, "sites": 6}, "below_conduction_edge_in_hse06_ev": {"mean": 2.98, "standard_deviation": 0.49, "sites": 6}, "above_valence_edge_by_site_in_hse06_ev": [0.93, 1.94, 1.35, 1.58, 1.6, 1.06], "above_valence_edge_in_r2scan_ev": {"mean": 0.8, "standard_deviation": 0.41, "sites": 6}}, {"charges": "+1/0", "above_valence_edge_in_hse06_ev": {"mean": 1.58, "standard_deviation": 0.61, "sites": 6}, "below_conduction_edge_in_hse06_ev": {"mean": 2.8, "standard_deviation": 0.68, "sites": 6}, "above_valence_edge_by_site_in_hse06_ev": [1.1, 1.54, 1.73, 2.64, 1.62, 0.87], "above_valence_edge_in_r2scan_ev": {"mean": 0.85, "standard_deviation": 0.56, "sites": 6}, "notes_on_hse06": ["At 2 of the 6 sites neither charge is the lowest anywhere in the gap."]}, {"charges": "0/−1", "above_valence_edge_in_hse06_ev": {"mean": 1.77, "standard_deviation": 0.25, "sites": 6}, "below_conduction_edge_in_hse06_ev": {"mean": 2.62, "standard_deviation": 0.37, "sites": 6}, "above_valence_edge_by_site_in_hse06_ev": [1.72, 1.69, 2.1, 1.54, 1.52, 2.06], "above_valence_edge_in_r2scan_ev": {"mean": 1.21, "standard_deviation": 0.26, "sites": 6}}, {"charges": "+2/0", "above_valence_edge_in_hse06_ev": {"mean": 1.49, "standard_deviation": 0.44, "sites": 6}, "below_conduction_edge_in_hse06_ev": {"mean": 2.89, "standard_deviation": 0.53, "sites": 6}, "above_valence_edge_by_site_in_hse06_ev": [1.01, 1.74, 1.54, 2.11, 1.61, 0.96], "above_valence_edge_in_r2scan_ev": {"mean": 0.83, "standard_deviation": 0.42, "sites": 6}}, {"charges": "+1/−1", "above_valence_edge_in_hse06_ev": {"mean": 1.68, "standard_deviation": 0.27, "sites": 6}, "below_conduction_edge_in_hse06_ev": {"mean": 2.71, "standard_deviation": 0.39, "sites": 6}, "above_valence_edge_by_site_in_hse06_ev": [1.41, 1.61, 1.91, 2.09, 1.57, 1.46], "above_valence_edge_in_r2scan_ev": {"mean": 1.03, "standard_deviation": 0.22, "sites": 6}}, {"charges": "+2/−1", "above_valence_edge_in_hse06_ev": {"mean": 1.59, "standard_deviation": 0.26, "sites": 6}, "below_conduction_edge_in_hse06_ev": {"mean": 2.8, "standard_deviation": 0.39, "sites": 6}, "above_valence_edge_by_site_in_hse06_ev": [1.25, 1.72, 1.73, 1.92, 1.58, 1.33], "above_valence_edge_in_r2scan_ev": {"mean": 0.95, "standard_deviation": 0.24, "sites": 6}}], "vertical_levels": [{"from_charge": "+2", "to_charge": "+1", "above_valence_edge_in_hse06_ev": {"mean": 2.78, "standard_deviation": 0.3, "sites": 6}, "below_conduction_edge_in_hse06_ev": {"mean": 1.61, "standard_deviation": 0.43, "sites": 6}, "above_valence_edge_by_site_in_hse06_ev": [2.36, 2.93, 2.82, 2.5, 2.87, 3.19]}, {"from_charge": "+1", "to_charge": "+2", "above_valence_edge_in_hse06_ev": {"mean": 0.4, "standard_deviation": 0.42, "sites": 4}, "below_conduction_edge_in_hse06_ev": {"mean": 3.95, "standard_deviation": 0.56, "sites": 4}, "above_valence_edge_by_site_in_hse06_ev": [null, 0.89, -0.01, 0.59, 0.12, null], "notes_on_hse06": ["At 2 of the 6 sites there is no value, as a carrier lay away from the defect, the orbital nearest the gap wasn't the defect's, the changed state wasn't found on it, or a calculation failed. The mean leaves such sites out.", "At 1 of the 6 sites it lies within the valence band."]}, {"from_charge": "+1", "to_charge": "0", "above_valence_edge_in_hse06_ev": {"mean": 3.25, "standard_deviation": 1.44, "sites": 2}, "below_conduction_edge_in_hse06_ev": {"mean": 1.2, "standard_deviation": 1.69, "sites": 2}, "above_valence_edge_by_site_in_hse06_ev": [2.24, null, null, null, null, 4.27], "notes_on_hse06": ["At 4 of the 6 sites there is no value, as a carrier lay away from the defect, the orbital nearest the gap wasn't the defect's, the changed state wasn't found on it, or a calculation failed. The mean leaves such sites out."]}, {"from_charge": "0", "to_charge": "+1", "above_valence_edge_in_hse06_ev": {"mean": -0.01, "standard_deviation": 0.15, "sites": 4}, "below_conduction_edge_in_hse06_ev": {"mean": 4.39, "standard_deviation": 0.16, "sites": 4}, "above_valence_edge_by_site_in_hse06_ev": [0.09, null, 0.03, 0.08, null, -0.23], "notes_on_hse06": ["At 2 of the 6 sites there is no value, as a carrier lay away from the defect, the orbital nearest the gap wasn't the defect's, the changed state wasn't found on it, or a calculation failed. The mean leaves such sites out.", "At 1 of the 6 sites it lies within the valence band."]}, {"from_charge": "0", "to_charge": "−1", "above_valence_edge_in_hse06_ev": {"mean": 2.89, "standard_deviation": 0.33, "sites": 6}, "below_conduction_edge_in_hse06_ev": {"mean": 1.5, "standard_deviation": 0.41, "sites": 6}, "above_valence_edge_by_site_in_hse06_ev": [2.91, 2.67, 3.23, 2.51, 2.69, 3.34]}, {"from_charge": "−1", "to_charge": "0", "above_valence_edge_in_hse06_ev": {"mean": 0.66, "standard_deviation": 0.24, "sites": 6}, "below_conduction_edge_in_hse06_ev": {"mean": 3.72, "standard_deviation": 0.35, "sites": 6}, "above_valence_edge_by_site_in_hse06_ev": [0.65, 0.72, 1.09, 0.63, 0.44, 0.45]}], "u_by_charge_in_hse06_ev": {"+1": {"mean": 0.17, "standard_deviation": 0.51, "sites": 6}, "0": {"mean": 0.19, "standard_deviation": 0.77, "sites": 6}}, "states_in_hse06": [{"charge": "+2", "sites_by_where_its_carriers_lie": {"on or beside the defect": 6}, "sites_where_it_is_the_lowest_of_the_charges_tried_somewhere_in_the_gap": 6, "sites_by_unpaired_electrons": {"1": 6}, "sites_by_element_with_most_spin": {"C": 4, "N": 2}, "sites_with_a_new_bond_between_anions": {"C–N": 4, "C–O": 2}, "spin_on_the_added_C_where_the_state_has_unpaired_electrons": {"mean": 0.53, "standard_deviation": 0.19, "sites": 6}, "bonds_of_the_added_C": {"Hf": {"mean_number": 1.7, "mean_length_angstrom": 2.31}, "Si": {"mean_number": 1.0, "mean_length_angstrom": 1.84}, "N": {"mean_number": 0.7, "mean_length_angstrom": 1.4}, "O": {"mean_number": 0.3, "mean_length_angstrom": 1.43}}, "formation_energy_in_r2scan_ev": {"mean": 2.58, "standard_deviation": 0.78, "sites": 6}}, {"charge": "+1", "sites_by_where_its_carriers_lie": {"on or beside the defect": 6}, "sites_where_it_is_the_lowest_of_the_charges_tried_somewhere_in_the_gap": 3, "sites_by_unpaired_electrons": {"0": 5, "2": 1}, "sites_by_element_with_most_spin": {"C": 1}, "sites_with_a_new_bond_between_anions": {"C–N": 3, "C–O": 2}, "spin_on_the_added_C_where_the_state_has_unpaired_electrons": {"mean": 1.45, "sites": 1}, "bonds_of_the_added_C": {"Hf": {"mean_number": 2.3, "mean_length_angstrom": 2.26}, "Si": {"mean_number": 1.0, "mean_length_angstrom": 1.84}, "N": {"mean_number": 0.5, "mean_length_angstrom": 1.49}, "O": {"mean_number": 0.3, "mean_length_angstrom": 1.6}}, "formation_energy_in_r2scan_ev": {"mean": 3.37, "standard_deviation": 0.5, "sites": 6}}, {"charge": "0", "sites_by_where_its_carriers_lie": {"on or beside the defect": 6}, "sites_where_it_is_the_lowest_of_the_charges_tried_somewhere_in_the_gap": 3, "sites_by_unpaired_electrons": {"1": 6}, "sites_by_element_with_most_spin": {"C": 6}, "spin_on_the_added_C_where_the_state_has_unpaired_electrons": {"mean": 0.72, "standard_deviation": 0.04, "sites": 6}, "bonds_of_the_added_C": {"Hf": {"mean_number": 2.3, "mean_length_angstrom": 2.25}, "Si": {"mean_number": 1.0, "mean_length_angstrom": 1.8}}, "formation_energy_in_r2scan_ev": {"mean": 4.23, "standard_deviation": 0.24, "sites": 6}}, {"charge": "−1", "sites_where_it_is_the_lowest_of_the_charges_tried_somewhere_in_the_gap": 6, "sites_by_unpaired_electrons": {"0": 6}, "bonds_of_the_added_C": {"Hf": {"mean_number": 2.8, "mean_length_angstrom": 2.24}, "Si": {"mean_number": 1.0, "mean_length_angstrom": 1.77}}, "formation_energy_in_r2scan_ev": {"mean": 5.44, "standard_deviation": 0.23, "sites": 6}}], "film": {"cells": 6, "atoms_in_a_cell": {"Hf": 20, "N": 20, "O": 50, "Si": 20}, "atoms_of_all_its_cells_by_number_of_bonds_in_r2scan": {"Hf": {"4": 2, "5": 24, "6": 61, "7": 29, "8": 3, "9": 1}, "N": {"3": 69, "4": 50, "5": 1}, "O": {"2": 114, "3": 172, "4": 14}, "Si": {"4": 116, "5": 4}}, "density_in_r2scan_rvv10_g_per_cm3": 6.23, "static_dielectric_constant_in_r2scan": 11.96, "electronic_dielectric_constant_in_r2scan": 3.82, "gap_in_hse06_ev": 4.39, "gap_in_r2scan_ev": 3.43, "cells_found_to_trap_one_hole_stably_with_nothing_added_in_hse06": "6 of 6", "level_of_that_hole_above_valence_edge_in_hse06_ev": {"mean": 0.72, "standard_deviation": 0.17, "sites": 6}, "cells_found_to_trap_one_electron_stably_with_nothing_added_in_hse06": "6 of 6", "level_of_that_electron_above_valence_edge_in_hse06_ev": {"mean": 3.81, "standard_deviation": 0.25, "sites": 6}}, "run_times": ["a batch of r²SCAN relaxations in our DFT code, 105 runs (110 atoms): 11 to 881 s each on 16 vCPUs (AMD EPYC, Intel Xeon).", "a batch of HSE06 relaxations in our DFT code, 42 runs (2 to 110 atoms): 13 to 833 s each on 16 vCPUs (AMD EPYC).", "a batch of HSE06 single points in our DFT code, 6 runs (110 atoms): 286 to 521 s each on 16 vCPUs (AMD EPYC)."]}